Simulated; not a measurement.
{"formula": "Li2S", "space_group": "Fm-3m", "property": "relaxed structure and ground state", "method": {"name": "vdW-DF3-opt2", "program": "VASP 6.6.1", "in_general": "The crystal is relaxed with density functional theory in VASP, a plane-wave PAW code, using vdW-DF3-opt2, a nonlocal van der Waals functional, with spin. DFT starts from a learned potential's guess (PET-MAD or PET-OMat) where that lies near the starting structure, and from the starting structure too where the guess goes far. A few collinear magnetic orders are tried wherever a moment survives, and the relaxation keeps the starting symmetry unless such an order lowers it. All this is at 0 K, for perfectly ordered crystals, without zero-point energy, spin–orbit coupling or a Hubbard U. VASP gives the energies, forces and stresses, and our own optimiser moves the atoms and the cell, with the stress corrected for the finite cutoff."}, "values": {"volume_Å3_per_atom": 15.14, "density_g_per_cm3": 1.68, "formation_energy_eV_per_atom": -1.428, "band_gap_eV": 3.33, "least_direct_gap_eV": 4.31, "magnetic_order": "none"}, "structure": {"cell": {"a": 5.664}, "sites": [["Li", "8c", 0.25, 0.25, 0.25], ["S", "4a", 0, 0, 0]], "relaxed_in": "vdW-DF3-opt2", "starting_structure": "a measured one from the Crystallography Open Database", "before_relaxation": {"space_group": "Fm-3m", "cell": {"a": 5.723}, "sites": [["Li", "8c", 0.25, 0.25, 0.25], ["S", "4a", 0, 0, 0]]}}, "measured": ["Measured at an unlisted temperature: a = 5.723 Å (Solid State Ionics, Proc. Symp. A2 Int. Conf. Adv. Mater. 1991, 325, 1992; COD 1539542). The relaxed volume is 3.1% smaller."], "notes_on_the_results": {"notes": ["Relaxed Li₂S: space group Fm-3m, 3 atoms in the primitive cell, 15.14 Å³ per atom, 1.68 g/cm³", "Neighbours: Li has 4 S at 2.45 Å [LiS₄ tetrahedron]. S has 8 Li at 2.45 Å [SLi₈ cube]. The shortest Li–Li distance is 2.83 Å.", "Formation energy: −1.428 eV per atom, from bcc Li (space group Im-3m) and orthorhombic S₈ (space group Fddd).", "Magnetism: no moments survive from a start with parallel spins.", "Band gap (vdW-DF3-opt2): 3.33 eV, indirect, from Γ to X. The least direct gap is 4.31 eV, at Γ."]}, "run_times": {"this_calculation": ["VASP, vdW-DF3-opt2 single point, 2 runs (3 atoms): 7 s (5×5×5 k-mesh, spin-polarised, light settings) and 8 s (432 k-points) on 16 vCPUs.", "The learned potential PET-OMat, finite-difference Hessian to precondition DFT's relaxation (3 atoms): 8 s on 4 vCPUs (Intel Xeon).", "VASP, vdW-DF3-opt2 relaxation (3 atoms, 5×5×5 k-mesh, 3 steps): 15 s on 16 vCPUs (Intel Xeon).", "VASP, vdW-DF3-opt2 single point with band energies (3 atoms, 6×6×6 k-mesh, bands at 56 k-points): 17 s on 16 vCPUs (Intel Xeon).", "Together these used 13 vCPU-minutes."]}}